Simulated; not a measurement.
{"subject": "Diffusion of one N adatom on Al(100)", "series": ["Adatoms on Al(100), in which the adatom changes", "N adatoms on metals' fcc (100) faces, in which the substrate's metal changes"], "substrate": "The cell has Al₈₀ and one adatom, in 11.28 × 11.28 Å at 90°, and is 23.5 Å high. It was cut from the fcc crystal (a = 3.990 Å in r²SCAN+rVV10), with close-packed rows along x, and its lowest 32 atoms are held. The clean slab was relaxed in each semilocal method, also from one random shake, which found nothing lower by over 0.02 eV. No other reconstruction was tried, whatever the real face does.", "method": {"r²SCAN+rVV10": "Plane-wave PAW in the DFT code, with a cutoff of 510 eV (the middle of a smooth one), 3 × 3 k-points centred on Γ, Gaussian smearing of 0.15 eV extrapolated to zero, and a dipole correction. Sites and saddles were run without spin, unless a test of each found a lower magnetic state. Each site and saddle is converged to 0.03 eV/Å on DFT's own forces, and each saddle's DFT curvature along its path is negative or nearly zero, unless a doubt says otherwise. Forces had an SCF tolerance of 1e-6 eV an atom, which is looser than the default. Each energy had the default, and the program's search for lower electronic states.", "PBEsol": "Converged in the same way at its own lattice constant (+0.6%), with a cutoff of 510 eV. Its points began at r²SCAN+rVV10's, and it had no search of its own for other sites or paths.", "RPBE": "Converged in the same way at its own lattice constant (+1.9%), with a cutoff of 510 eV. Its points began at r²SCAN+rVV10's, and it had no search of its own for other sites or paths.", "search": "The learned potential PET-MAD-S v1.6.0 and then PET-OMAD-S v1.0.0, corrected to this case's 18 r²SCAN+rVV10 points, proposed the structures. From 4 unlike places it found 4 sites and traced 3 paths between sites. Exchange with the surface's atoms isn't covered. Every energy here is DFT's, but which sites a saddle joins, and the stability of each point in other directions, rest on that corrected potential.", "left_out": "The energies have no zero-point or thermal part, and no spin–orbit coupling. The cell is neutral, and the surface has no defects but those named."}, "known_errors": ["Against 87 measured barriers on flat faces, mostly of metals, r²SCAN+rVV10's median error is 26% (0.08 eV), more often too high than too low, which misses our mark of 20%. Between cases that share an adatom or a substrate and differ by over 0.1 eV, it has the right order in 169 of 186 pairs, with a mean error of 47% of the mean difference. The measurements have errors too, and those of different laboratories sometimes differ severalfold. On the 67 that all three have, the median errors are 25% in r²SCAN+rVV10, 26% in PBEsol and 19% in RPBE.", "Against 26 measured adsorption energies of metal atoms, nearly all on metals, r²SCAN+rVV10's median error is 26% (0.53 eV; always guessing the measured median gives 15%), and it binds too strongly in 21. That misses our mark of 10%.", "A harder search from other starts, begun on another potential, was made for 24 random cases of this sort. It changed none of 31 barriers by over 0.03 eV, and 2 more had a value in only one of the searches. Rearranged structures are only met by chance, and it met one over 0.1 eV below the usual search's lowest in 1 of those cases. In one its lowest site was 1.6 eV (20%) higher.", "In 15 random cases on flat metals, two more layers with a finer k-mesh and more vacuum changed barriers by a mean of 0.01 eV (2% of their mean size) and at most 0.03 eV, and adsorption energies by a mean of 0.04 eV (1% or less of their mean size) and at most 0.14 eV. In 1 case the larger cell gave no barrier. In one more the two cells' lowest sites were unlike structures, 2.8 eV apart.", "In 11 random cases on flat metals, a wider cell changed barriers by a mean of 0.01 eV (3% of their mean size) and at most 0.07 eV, and adsorption energies by a mean of 0.04 eV (1% of their mean size) and at most 0.11 eV. In one more the two cells' lowest sites were unlike structures, 1.1 eV apart."], "meanings": "An adsorption energy is from the clean slab and the free atom, and is negative where the atom binds. A barrier for hopping is the highest saddle on the lowest route that was found from the adatom's lowest site to a copy of it, less that site's energy. A structure counts as rearranged, and not as a site, if an atom of the slab has left its place, or if the adatom lies over 2 Å below where it would touch the slab from above (by covalent radii).", "energies_eV": {"barrier for hopping, in the easiest direction": {"r²SCAN+rVV10": 0.541, "PBEsol": 0.484, "RPBE": 0.488}, "adsorption energy": {"r²SCAN+rVV10": -5.989, "PBEsol": -6.657, "RPBE": -5.806}}, "agreement_between_methods": ["The barrier for hopping spans 0.057 eV among these 3 methods, or 11% of their mean size.", "The adsorption energy spans 0.851 eV among these 3 methods, or 14% of their mean size.", "They agree on the sign of each energy that more than one of them gives."], "rates_per_second": {"about": "At 25, 100, 250 and 400 °C, for crossing one copy of that saddle from the site that its barrier counts from, by transition-state theory with no tunnelling or recrossing. Every method takes r²SCAN+rVV10's prefactors, which treat the adatom alone, on a held slab, as a quantum harmonic oscillator. The prefactors haven't been checked against measurements, and an error of 0.1 eV in a barrier changes a rate 49-fold at 25 °C and 5.6-fold at 400 °C.", "hopping, in the easiest direction": {"prefactor": "2.4e13, 2.2e13, 2.0e13, 1.9e13 (from vibrations of 15.0, 15.7 and 19.4 THz at the site, and 13.5 and 19.0 THz across the saddle)", "r²SCAN+rVV10": "1.7e4, 1.1e6, 1.2e8, 1.7e9", "PBEsol": "1.6e5, 6.3e6, 4.3e8, 4.5e9", "RPBE": "1.4e5, 5.6e6, 3.9e8, 4.2e9", "fastest_over_slowest": "9.2, 5.9, 3.5, 2.7"}}, "routes_in_r²SCAN+rVV10": {"barrier for hopping, in the easiest direction": "Routes of this height span the whole plane. On the corrected potential one of them has 3 moves, of 1.3, 0.8 and 1.3 Å, and advances by (0.0, 2.8) Å."}, "sites_and_saddles_in_r²SCAN+rVV10": {"lowest site": {"place": "a bridge", "nearest_neighbours_A": "2 Al at 1.85, 2 Al at 1.89", "height_over_the_clean_slab's_outermost_atom_A": -0.81, "most_displaced_atom_of_the_slab": "Al, by 0.24 Å", "adatom's_Hirshfeld_moment_muB": 0.0, "change_in_the_work_function_eV": -0.02, "atoms_around_the_adatom_A": "N 0.00 0.00 0.00; Al -1.64 0.00 0.86; Al 1.64 0.00 0.86; Al 0.00 1.47 -1.19; Al 0.00 -1.47 -1.19; Al -1.46 2.89 0.83; Al -1.46 -2.89 0.83; Al 1.46 2.89 0.83; Al 1.46 -2.89 0.83; Al -2.86 1.44 -1.25; Al -2.86 -1.44 -1.25; Al 2.86 -1.44 -1.25; Al 2.86 1.44 -1.25; Al -1.40 0.00 -3.24; Al 1.40 0.00 -3.24"}, "saddle of the hop": {"energy_over_the_lowest_site_eV": 0.541, "place": "0.6 Å from a bridge", "nearest_neighbours_A": "1 Al at 1.86, 1 Al at 1.90, 1 Al at 1.92", "height_over_the_clean_slab's_outermost_atom_A": -0.48, "most_displaced_atom_of_the_slab": "Al, by 0.61 Å", "adatom's_Hirshfeld_moment_muB": 0.0, "change_in_the_work_function_eV": -0.07, "adatom's_rough_share_of_the_motion_along_the_path": 0.72, "atoms_around_the_adatom_A": "N 0.00 0.00 0.00; Al -0.94 -1.49 0.61; Al -0.35 1.79 0.52; Al 0.94 0.36 -1.64; Al 2.08 -0.85 0.47; Al -1.89 0.24 -1.47; Al 0.90 -2.57 -1.62; Al 2.53 1.94 0.55; Al -1.97 -2.58 -1.63; Al 0.98 3.16 -1.54; Al -3.21 1.75 0.51; Al -3.53 -1.08 0.51; Al -0.51 -1.10 -3.56; Al -1.86 3.10 -1.55; Al -0.50 1.71 -3.55; Al 3.71 0.36 -1.52; Al -0.46 -4.05 0.49"}, "other site 1": {"energy_over_the_lowest_site_eV": 0.251, "place": "0.6 Å from a fourfold hollow", "nearest_neighbours_A": "1 Al at 1.87, 2 Al at 1.93, 1 Al at 1.99", "height_over_the_clean_slab's_outermost_atom_A": -0.1, "most_displaced_atom_of_the_slab": "Al, by 0.55 Å", "adatom's_Bader_charge_e": -2.6, "adatom's_Hirshfeld_moment_muB": 0.0, "change_in_the_work_function_eV": -0.1, "atoms_around_the_adatom_A": "N 0.00 0.00 0.00; Al -1.32 1.32 0.15; Al -0.76 -1.77 0.17; Al 1.77 0.76 0.17; Al 0.40 -0.40 -1.91; Al 2.21 -2.21 0.22; Al -2.49 -0.40 -2.01; Al 0.40 2.49 -2.01; Al 0.50 -3.22 -1.88; Al 3.22 -0.50 -1.87; Al -2.44 2.44 -2.01; Al 1.84 3.57 0.14; Al -3.57 -1.84 0.14; Al -3.94 0.96 0.11; Al -0.96 3.94 0.11; Al -0.99 0.99 -3.94"}}, "clean_surface": {"work_function_eV": {"r²SCAN+rVV10": 4.42, "PBEsol": 4.35, "RPBE": 4.24}}, "free_atom": {"moment_muB": {"r²SCAN+rVV10": 3.0, "PBEsol": 3.0, "RPBE": 3.0}}, "run_times": ["r²SCAN+rVV10 relaxation of a bulk metal in the DFT code (1 atoms): 7 s on 8 vCPUs (AMD EPYC).", "r²SCAN+rVV10 relaxation of a clean slab (80 atoms): 103 s on 16 vCPUs (AMD EPYC).", "search for sites and paths on the learned potential PET-MAD-S v1.6.0 (81 atoms): 450 s on 8 vCPUs (AMD EPYC).", "r²SCAN+rVV10 single points that steer the search in the DFT code, 3 runs (81 atoms): 25 to 142 s each on 16 vCPUs (AMD EPYC, Intel Xeon).", "search for sites and paths on the learned potential PET-OMAD-S v1.0.0, corrected to the DFT points so far, 4 runs (81 atoms): 99 to 345 s each on 8 vCPUs (AMD EPYC, Intel Xeon).", "r²SCAN+rVV10 points that settle a minimum, and its search for lower states, in the DFT code, 2 runs (81 atoms): 269 to 757 s each on 16 vCPUs (Intel Xeon).", "r²SCAN+rVV10 points that settle a saddle, and its search for lower states, in the DFT code (81 atoms): 395 s on 16 vCPUs (Intel Xeon).", "r²SCAN+rVV10 single point of a clean slab, with the search for lower states, in the DFT code (80 atoms): 321 s on 16 vCPUs (AMD EPYC 9755).", "r²SCAN+rVV10 states of a free atom in the DFT code (1 atoms): 41 s on 8 vCPUs (AMD EPYC).", "r²SCAN+rVV10 single points for the adatom's vibrations in the DFT code, 2 runs (81 atoms): 145 to 196 s each on 16 vCPUs (AMD EPYC, Intel Xeon).", "PBEsol relaxation of a bulk metal in the DFT code (1 atoms): 5 s on 8 vCPUs (AMD EPYC).", "PBEsol relaxation of a clean slab, 2 runs (80 atoms): 9 to 56 s each on 16 vCPUs (AMD EPYC).", "PBEsol single point of a clean slab, with the search for lower states, in the DFT code (80 atoms): 217 s on 16 vCPUs (AMD EPYC 9755).", "PBEsol states of a free atom in the DFT code (1 atoms): 15 s on 8 vCPUs (AMD EPYC).", "PBEsol points that settle a minimum, and its search for lower states, in the DFT code, 2 runs (81 atoms): 97 to 150 s each on 16 vCPUs (AMD EPYC).", "PBEsol points that settle a saddle, and its search for lower states, in the DFT code (81 atoms): 224 s on 16 vCPUs (Intel Xeon).", "RPBE relaxation of a bulk metal in the DFT code (1 atoms): 6 s on 8 vCPUs (AMD EPYC).", "RPBE relaxation of a clean slab, 2 runs (80 atoms): 12 to 65 s each on 16 vCPUs (AMD EPYC).", "RPBE single point of a clean slab, with the search for lower states, in the DFT code (80 atoms): 204 s on 16 vCPUs (AMD EPYC 9755).", "RPBE states of a free atom in the DFT code (1 atoms): 16 s on 8 vCPUs (AMD EPYC).", "RPBE points that settle a minimum, and its search for lower states, in the DFT code, 2 runs (81 atoms): 139 to 324 s each on 16 vCPUs (AMD EPYC, Intel Xeon).", "RPBE points that settle a saddle, and its search for lower states, in the DFT code (81 atoms): 411 s on 16 vCPUs (Intel Xeon)."]}